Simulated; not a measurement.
{"formula": "Hg3AsI3", "space_group": "Pm", "property": "effective masses", "method": {"name": "r²SCAN+rVV10 without spin–orbit coupling or phonons, as the bare bands' conductivity masses, averaged over each edge's carriers at 300 K", "program": "The DFT code and BoltzTraP2 26.3.1", "known_error": "In our tests against HSE06 with spin–orbit coupling, r²SCAN's mean masses were 8% off for the electrons of 12 semiconductors and 13% off for the holes of nine, which were mostly too light."}, "notes": ["A carrier's mass is the harmonic mean over directions.", "The distance to the next band is the least at one k-point, among the states within 0.1 eV of the edge.", "Spin–orbit coupling on its heavy atoms can change the masses markedly."], "caution": "The crystal's structure or ground state is in some doubt; see the notes after the results.", "structure": {"cell": {"a": 7.404, "b": 4.681, "c": 7.201, "beta": 78.21}, "sites": [["Hg", "1a", 0, 0, 0], ["Hg", "1a", 0.5301, 0, 0.888], ["Hg", "1b", 0.2335, 0.5, 0.5818], ["As", "1a", 0.263, 0, 0.7179], ["I", "1a", 0.6591, 0, 0.2326], ["I", "1b", 0.1949, 0.5, 0.1925], ["I", "1b", 0.7743, 0.5, 0.707]], "relaxed_in": "r²SCAN+rVV10", "starting_structure": "a calculated one, made by putting other elements into a structure from the Materials Project or the Crystallography Open Database and relaxing it with the learned potential PET-OMat"}, "values": {"electron_mass_mₑ": 0.094, "electron_masses_by_direction_mₑ": {"along b": 0.049, "at 8° from c": 0.13, "at 8° from the normal to the bc plane": 0.26}, "electron_density_of_states_mass_mₑ": 0.11, "effective_density_of_conduction_states_at_300_K_per_cm3": 9.3e+17, "conduction_bottom_at": "Γ", "distance_to_the_next_conduction_band_eV": 1.14, "hole_mass_mₑ": 0.38, "hole_masses_by_direction_mₑ": {"along b": 0.14, "at 7° from c": 1.3, "at 7° from the normal to the bc plane": 5.2}, "hole_density_of_states_mass_mₑ": 0.94, "effective_density_of_valence_states_at_300_K_per_cm3": 2.3e+19, "valence_top_at": "Γ", "distance_to_the_next_valence_band_eV": 0.07}, "ground_state": {"method": "r²SCAN+rVV10", "program": "dft", "energy_above_hull_meV_per_atom": 36, "magnetic_order": "none"}, "notes_on_the_results": {"notes": ["The remaining notes are on the crystal's structure and ground state.", "The crystal's relaxation moved far from the starting structure.", "At its size, the gap in r²SCAN+rVV10 is typically 20 to 40% too narrow, by our tests, and can be under half the real one."]}, "run_times": {"this_property": ["r²SCAN+rVV10 single point with band energies, 6 runs (7 atoms, 120 k-points): from 7 s (bands at 118 k-points) to 41 s (bands at 66 k-points) on 16 vCPUs, summing to 1.8 min.", "BoltzTraP2, band interpolation and Boltzmann transport (7 atoms, 4 bands, 697 irreducible k-points): 24 s on 4 vCPUs (AMD EPYC).", "Together these used 30 vCPU-minutes."]}}